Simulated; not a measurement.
{"formula": "Ce2Rh6H", "space_group": "Fm-3m", "property": "relaxed structure and formation energy", "method": {"name": "r²SCAN", "program": "dft", "known_error": "On alloys and other crystals with few anions or none in our tests, it missed measured formation enthalpies by 0.05 eV per atom and volumes by 1.5% on average. Its competing phases and elements may have used any of our builds. Put on one zero, their energies agreed within 0.13 meV per atom in nine of ten, but about one magnetic run in fifty ended in another state."}, "notes": ["A learned potential took the relaxation's first steps, and DFT finished it. No distortion of lower symmetry was looked for, except any that an order of spins or orbitals brings, so the crystal may be unstable against one.", "The hull is built from a list of measured and predicted phases of these elements, in the same method. Most of those were relaxed by a learned potential and then loosely by DFT, which in a few left the potential's cell as it was.", "In our tests the cohesive energies of 22 transition metals missed by 0.4 eV per atom on average, and a compound carries its elements' errors in proportion.", "The states at the Fermi level are averaged over about 0.1 eV.", "The formation energy is relative to fcc Ce, fcc Rh and H₂ molecules.", "Our list of phases has no other structure of this formula, so none was compared.", "r²SCAN leaves the 4f electron of trivalent Ce at the Fermi level, which can make an insulator a metal. A partly filled 4f shell has several states in r²SCAN, and a calculation can end in one that is up to 0.1 eV per atom above the lowest."], "values": {"formation_energy_eV_per_atom": -0.618, "energy_above_hull_meV_per_atom": 0, "cohesive_energy_eV_per_atom": 5.39, "band_gap_eV": 0.0, "states_at_fermi_level_per_eV_per_atom": 0.78, "unenhanced_sommerfeld_coefficient_mJ_per_K2_per_mol_of_atoms": 1.85, "density_g_per_cm3": 11.2, "volume_Å3_per_atom": 14.8, "magnetic_order": "none", "dimensions_of_bonding": 3, "is_polar": false, "nearest_neighbours_Å": {"Rh–H": 2.04, "Ce–Rh": 2.87}, "neighbours": {"Ce": "12 Rh at 2.87 Å [cuboctahedron]", "Rh": "1 H at 2.04 Å, 8 Rh (4 at 2.85 and 4 at 2.88 Å) and 4 Ce at 2.87 Å", "H": "6 Rh at 2.04 Å [HRh₆ octahedron]"}, "lowest_mixture_of_other_formulas": [{"formula": "Ce3Rh9H2", "space_group": "P-3m1", "share_of_atoms": 0.778, "formation_energy_eV_per_atom": -0.604, "structure_is_from": "Alexandria"}, {"formula": "CeRh3", "space_group": "Pm-3m", "share_of_atoms": 0.222, "formation_energy_eV_per_atom": -0.656, "structure_is_from": "the Materials Project"}], "energy_above_that_mixture_meV_per_atom": -3}, "structure": {"cell": {"a": 8.107}, "sites": [["Ce", "8c", 0.25, 0.25, 0.25], ["Rh", "24e", 0.2516, 0, 0], ["H", "4a", 0, 0, 0]], "relaxed_in": "r²SCAN", "before_relaxation": {"source": "a calculated one from the Alexandria database", "space_group": "Fm-3m", "cell": {"a": 8.167}, "sites": [["Ce", "8c", 0.25, 0.25, 0.25], ["Rh", "24e", 0.2516, 0, 0], ["H", "4a", 0, 0, 0]]}}, "notes_on_the_results": {"notes": ["The relaxed crystal is itself among the listed phases, one from Alexandria.", "No lower state came from starting with parallel or opposed spins."]}, "run_times": {"relaxation_and_ground_state": ["The learned potential PET-MAD, first guess at the structure, which DFT may not use (9 atoms): 13 s on 4 vCPUs (AMD EPYC).", "r²SCAN single point, 11 runs: from 5 s (9 atoms, 6×6×6 k-mesh, light settings) to 24 s (18 atoms, 108 k-points, spin-polarised, light settings) on 4 vCPUs (Intel Xeon), summing to 2.5 min.", "r²SCAN relaxation (9 atoms, 7×7×7 k-mesh, 5 steps): 13 s on 4 vCPUs (Intel Xeon).", "r²SCAN single point with band energies (9 atoms, 7×7×7 k-mesh, bands at 72 k-points): 12 s on 4 vCPUs (Intel Xeon).", "Together these used 13 vCPU-minutes."]}}